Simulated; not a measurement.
{"series": "Si on the Al site of amorphous Al₂O₃ in a stack of amorphous Al₂O₃ on amorphous InGaZnO₄, by its depth at interface 1, amorphous InGaZnO₄ under amorphous Al₂O₃", "what_changes": "its depth, and with it the local bonds and strain, and the potential of any built-in field, which in a glass is an accident of this small cell", "about": "These values are gathered from the members' own records, and the series may have further members that aren't given here. A pair of members is compared in the methods that have both. The methods disagree on it if two put it in opposite orders, each by more than any stated margin, and it's otherwise too close to tell if one is within that margin. Signs are counted likewise. A percentage is null where the mean size is within the margin. Agreement between methods doesn't show that they're right.", "quantities": [{"quantity": "the formation energy of charge +1, in eV, with atoms exchanged with their elements and the Fermi level at the valence edge of amorphous InGaZnO₄", "methods_and_checks": ["Plane-wave PAW DFT, with waves that fade out about a cutoff of 510 eV and end at 561, the one k-point (¼, ¼, ¼) and 0.01 eV of Gaussian smearing. The meta-GGA r²SCAN and the screened hybrid HSE06 each relaxed all the atoms, at a fixed lattice. Each cell is a periodic stack of 200 to 350 atoms or so, and a charge's images are corrected for in a model of layered dielectrics. Each charge has the lowest form that a search found near that site with the charge kept at the defect. Where a level lies outside the stack's gap, one of its charges is only metastable, and may lie several eV over a form that gives its carrier to the bands. A layer's band edges are calculated apart, in the same functional on a k-mesh, and lined up by the potential at its inner atoms. They are the bulk material's, and lack a thin layer's confinement, though a monolayer's are those of the lone sheet. A crystal's have r²SCAN's shift from spin–orbit coupling, which nothing else has, and a glass's lie in the tails of its bands. Against 10 measured levels of dangling bonds at Si and SiC under SiO₂, HSE06 was 0.58 eV off on average (28% of the gap). That failed our check, as it did no better between like cases than predicting no change. On Si its +1/0 levels were on average 0.31 eV too low (28%), and its 0/−1 levels 0.13 eV too high (12%). On SiC those of a C adatom over a second-layer C, which may not be the measured centre, were 2.01 eV too high (62%). Against 46 measured levels of main-group defects in bulk crystals, placed in the middle of such stacks' channels, HSE06 gave a value for 43, and was 0.13 eV off on average (7% of the gap). That missed our marks, but beat predicting no change between like cases. Against 24 measured levels of transition metals placed likewise, HSE06 was 0.18 eV off on average (13% of the gap). That passed our check. Against 9 measured levels in insulators, which are less surely assigned, HSE06 gave a value for 7, and was 0.54 eV off on average (8% of the insulator's calculated gap), mostly too low. That missed our marks, but beat predicting no change between like cases. Against 36 measured valence offsets at insulators, HSE06 was 0.73 eV off on average (36% of their size), mostly too low. That missed our marks, but beat predicting no change between like cases. HSE06's isotropic hyperfine couplings were a median of 22% from 9 measured ones. That missed our marks, but beat predicting no change between like cases."], "members": [{"member": "0.3 Å into the amorphous InGaZnO₄ from interface 1, amorphous InGaZnO₄ under amorphous Al₂O₃ (at Al149, which was bonded to five O)", "HSE06": -2.84, "HISS": -3.38, "r²SCAN": -1.82}, {"member": "0.5 Å into the amorphous Al₂O₃ from interface 1, amorphous InGaZnO₄ under amorphous Al₂O₃ (at Al169, which was bonded to four O)", "HSE06": -2.69, "HISS": -3.18, "r²SCAN": -1.72}, {"member": "0.9 Å into the amorphous Al₂O₃ from interface 1, amorphous InGaZnO₄ under amorphous Al₂O₃ (at Al182, which was bonded to four O)", "HSE06": -1.59, "HISS": -1.96, "r²SCAN": -0.63}, {"member": "5.1 Å into the amorphous Al₂O₃ from interface 1, amorphous InGaZnO₄ under amorphous Al₂O₃ (at Al189, which was bonded to five O)", "HSE06": -2.55, "HISS": -3.05, "r²SCAN": -1.53}], "agreement": {"margin": 0.05, "all methods": {"on_each_member's_sign": {"agree": 4, "disagree": 0}, "on_each_pair's_order": {"agree": 6, "disagree": 0}}, "HISS against HSE06": {"on_each_member's_sign": {"agree": 4, "disagree": 0}, "on_each_pair's_order": {"agree": 6, "disagree": 0}, "mean_difference": -0.475, "mean_absolute_difference_as_percent_of_the_mean_size": 19.6, "mean_absolute_difference_in_changes_between_members_as_percent_of_their_mean_size": 13.4}, "r²SCAN against HSE06": {"on_each_member's_sign": {"agree": 4, "disagree": 0}, "on_each_pair's_order": {"agree": 6, "disagree": 0}, "mean_difference": 0.992, "mean_absolute_difference_as_percent_of_the_mean_size": 41.1, "mean_absolute_difference_in_changes_between_members_as_percent_of_their_mean_size": 5.9}}}]}